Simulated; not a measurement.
{"film": "amorphous ZrO₂", "guest": "Al", "method": "Plane-wave PAW DFT in our DFT code, at Γ, in fixed periodic cells with one added atom of the guest. Many starts were proposed by a learned potential, and r²SCAN found every structure here, with a cutoff of 330 eV, coarse grids and a held total spin. Energies are single points at those structures, with a free spin and the program's search for lower electronic states, in r²SCAN, r²SCAN+rVV10 and PBEsol at 570 eV, and in HSE06 and DD-PBE0 at 510 eV. (The cutoffs are smooth, and the program's warnings quote their upper ends, 10% higher.) Another method may prefer another site, spin or path than r²SCAN's. DD-PBE0 is PBE0 with 1/ε∞ of exact exchange, here 0.22. A full shell with a wide gap was tested for a magnetic state only in r²SCAN. There is no spin–orbit coupling, and no thermal or zero-point term. A cell's highest filled and lowest empty Kohn–Sham levels are given where they lie at the guest, shifted for its images, which can put them outside the gap.", "cells": "The film is modelled by 6 periodic cells, with no surface, which were chosen from 12 for a low energy and a wide gap. First the learned potential PET-MAD-S 1.6 quenched them from the melt at a median rate of about 70 K/ps, with springs to keep hot anions from pairing. r²SCAN, in an earlier build of our DFT code, then aged each by keeping whichever of over 100 local disturbances lowered it, and r²SCAN+rVV10 relaxed it to zero stress. This record uses 3 of them.", "check_against_measurements": "We found no measured energy of solution or charge level to check these against. Ten ions' bonds in silica, two silicate glasses and As₂Se₃ were a mean of 3.7% from those in X-ray absorption, and mostly too long, which missed our mark of 3%. The measured ions have compensating charges nearby, which these lack, and six are in a glass of another composition.", "known_errors": "Cells scatter by a median 0.14 eV, and in 10 trials another seed's first search moved the stablest energy by a mean of 0.15 eV (each about 6% of a typical one), and at worst by 0.65 eV. In cells four times as large, 9 energies at charge +1 moved by a mean of 0.02 eV (about 1%), 16 at +2 by 0.10 eV (2%), and 10 at higher charges by 0.25 eV (5%), and at worst by 0.53 eV. About a tenth of charged sites have a potential that is centred away from the guest, and can be further off. VASP's r²SCAN, at the same structures, differed from 21 energies of solution by a mean of 0.04 eV (1.5%). A search twice as hard found a site over 0.1 eV lower for 16 of 81 charges, and ended that much higher for 3. Real films have rarer and deeper sites, and other defects, than a few small cells do, and their density may differ.", "film_alone": {"atoms_in_a_cell": {"O": 72, "Zr": 36}, "density_g_per_cm3": 5.51, "r²SCAN_permittivity_at_Γ_as_a_median_of_three_cells": {"static": 21.48, "optical": 4.61}, "gap_at_Γ_eV": {"r²SCAN": 4.1, "r²SCAN+rVV10": 4.09, "PBEsol": 3.59, "HSE06": 5.17, "DD-PBE0": 5.66}}, "definitions": "An energy of solution is that of moving one atom from its own crystal (fcc Al, relaxed in each semilocal method on a dense mesh), or from the vacuum, to the lowest site found in a cell. Any electrons go to or from the middle of that method's gap. A real contact sets another Fermi level, and each eV higher adds the charge × 1 eV, so a negative energy needn't mean that the metal dissolves. A charge is the whole cell's, and needn't be the guest's oxidation state. Its images are corrected by Kumagai and Oba's scheme. Charges from 0 to +3 were tried. A learned potential relaxed over 100 starts in a cell, in its voids and its bonds, and at each charge r²SCAN relaxed the lowest few and some others. In cell 1 r²SCAN also started from low sites found there for Co, W and Rh. In cell 2 r²SCAN also started from low sites found there for Mo, Ge and Ga. In cell 3 r²SCAN also started from low sites found there for Ni, Co and Ga. The guest replaces no atom, so a slow reaction with the film could end lower. A charge has values only if r²SCAN leaves no loose electron, hole or spin in the film in at least half of the cells, though the film's own bonds may take up or give a pair of electrons. A level under 0 or over the gap lies in a band. Two of the film's atoms count as bonded up to 0.33 Å over their covalent radii's sum, unless both are Si, Ge, B or P and they share two or more N, O or C neighbours. A bond is listed as broken or made only if their distance also changes by over 0.5 Å, and a metal's contacts with metals, Si or Ge aren't listed.", "stablest_charge_at_mid-gap": {"r²SCAN": "+3", "r²SCAN+rVV10": "+3", "PBEsol": "+3", "HSE06": "+3", "DD-PBE0": "+3"}, "its_mean_energy_of_solution_eV": {"from_its_crystal": {"r²SCAN": -4.58, "r²SCAN+rVV10": -4.72, "PBEsol": -4.2}, "from_the_free_atom": {"r²SCAN": -8.17, "r²SCAN+rVV10": -8.46, "PBEsol": -8.01, "HSE06": -8.45, "DD-PBE0": -8.33}}, "references'_moments_μB": {"the_free_atom": 1.0}, "methods_agree_on": {"the_sign_from_its_crystal": true, "the_sign_from_the_free_atom": true}, "by_charge": {"+3": {"mean_from_its_crystal_eV": {"r²SCAN": -4.58, "r²SCAN+rVV10": -4.72, "PBEsol": -4.2}, "mean_from_the_free_atom_eV": {"r²SCAN": -8.17, "r²SCAN+rVV10": -8.46, "PBEsol": -8.01, "HSE06": -8.45, "DD-PBE0": -8.33}, "r²SCAN_lowest_sites": {"cell 1": {"from_its_crystal_eV": -4.24, "charge_correction_in_that_eV": 0.66, "film's_bonds_changed": {"broken": {"Zr–O": 7}, "made": {"Zr–O": 7}}, "neighbours_Å": "O 1.84, O 1.86, O 1.86, O 1.86, O 1.97", "guest's_Bader_charge_e": 2.59, "cell's_moment_μB": 0, "atoms_within_3.6_Å_of_the_guest_xyz": "O 0.43 0.76 1.62; O 1.78 0.29 -0.43; O 0.00 -1.78 -0.54; O -0.42 0.49 -1.75; O -1.87 0.04 0.61; Zr -0.63 -1.47 -2.50; O 1.25 -1.99 2.07; Zr 1.84 0.75 -2.42; Zr -1.40 1.06 2.66; Zr 2.55 2.14 0.43; O -1.81 2.58 1.17; Zr 1.39 -3.10 0.26; O -2.59 -1.38 -1.88; Zr 1.79 -0.24 3.05; Zr -3.20 1.51 -0.10; O 1.83 2.64 -1.51; O -1.03 3.08 -1.52"}, "cell 2": {"from_its_crystal_eV": -4.68, "charge_correction_in_that_eV": 0.61, "film's_bonds_changed": {"broken": {"Zr–O": 2}, "made": {"Zr–O": 2}}, "neighbours_Å": "O 1.81, O 1.86, O 1.88, O 1.92, O 1.92", "guest's_Bader_charge_e": 2.59, "cell's_moment_μB": 0, "atoms_within_3.6_Å_of_the_guest_xyz": "O 0.62 -0.01 1.70; O -1.13 1.47 -0.06; O 0.69 -1.49 -0.92; O -1.53 -0.89 0.73; O 1.65 0.89 -0.41; O -0.18 0.61 -2.56; Zr -2.47 1.11 1.42; Zr 2.19 1.41 1.75; Zr 2.97 -0.84 -0.85; Zr -0.44 -1.32 2.88; Zr -0.43 -1.48 -2.87; O 0.14 -2.93 1.62; O 0.06 3.00 -1.53; Zr 1.64 1.77 -2.36; Zr 0.16 -3.55 -0.37"}, "cell 3": {"from_its_crystal_eV": -4.81, "charge_correction_in_that_eV": 0.32, "film's_bonds_changed": {"broken": {"Zr–O": 12}, "made": {"Zr–O": 10}}, "neighbours_Å": "O 1.81, O 1.81, O 1.85, O 1.87, O 2.02", "guest's_Bader_charge_e": 2.58, "cell's_moment_μB": 0, "atoms_within_3.6_Å_of_the_guest_xyz": "O 1.00 0.30 1.48; O -0.55 0.13 -1.72; O -0.82 -1.48 0.75; O 1.47 -0.84 -0.80; O -1.42 1.08 0.96; O 0.41 2.69 -0.88; Zr 0.55 -1.62 -2.48; Zr 0.71 -1.67 2.46; Zr -1.39 2.04 -1.86; Zr -0.15 1.64 2.73; Zr -2.58 -0.49 1.86; O -0.99 -0.65 3.22; O 1.64 -2.83 1.13"}}}}, "charges_with_no_value": {"0": "In r²SCAN an electron lies in the film, away from the guest, in most or all of the cells.", "+1": "In r²SCAN an electron lies in the film, away from the guest, in most or all of the cells.", "+2": "In r²SCAN an electron lies in the film, away from the guest, in most or all of the cells."}, "run_times": ["the guest's starting places, by geometry alone, 3 runs: 6 s each on 4 vCPUs (AMD EPYC).", "relaxations with a learned potential, and not DFT, 24 runs (109 atoms): 7 to 25 s each on one shared H100.", "relaxations at each charge, in r²SCAN at the searches' cutoff, in our DFT code, 3 runs (109 atoms): 380 to 756 s each on 8 vCPUs (AMD EPYC).", "relaxations at each charge, in r²SCAN at the searches' cutoff, in our DFT code, 3 runs (109 atoms): 168 to 329 s each on 4 vCPUs (AMD EPYC 9755).", "relaxations of the film with the guest taken out, in r²SCAN at the searches' cutoff, in our DFT code, 5 runs (108 atoms): 108 to 241 s each on 4 vCPUs (AMD EPYC, AMD EPYC 9755).", "single points in r²SCAN, with the search for lower states, in our DFT code, 2 runs (108 atoms): 102 to 107 s each on 8 vCPUs (AMD EPYC 9755).", "single points in r²SCAN, then r²SCAN+rVV10, then PBEsol, with the search for lower states, in our DFT code, 6 runs (108 to 109 atoms): 92 to 213 s each on 8 vCPUs (AMD EPYC, AMD EPYC 9755).", "single points in HSE06, then DD-PBE0, with the search for lower states, in our DFT code, 4 runs (108 to 109 atoms): 14 to 26 s each on one H200.", "single points in HSE06, then DD-PBE0, with the search for lower states, in our DFT code, 2 runs (109 atoms): 16 to 19 s each on one H100.", "the free atom in r²SCAN, in our DFT code (1 atoms): 227 s on 8 vCPUs (AMD EPYC).", "the free atom in r²SCAN+rVV10, in our DFT code (1 atoms): 298 s on 8 vCPUs (AMD EPYC).", "the free atom in PBEsol, in our DFT code (1 atoms): 52 s on 8 vCPUs (AMD EPYC).", "the free atom in HSE06, in our DFT code (1 atoms): 107 s on 8 vCPUs (AMD EPYC).", "the free atom in DD-PBE0, in our DFT code (1 atoms): 120 s on 8 vCPUs (AMD EPYC).", "the guest's own crystal, relaxed in r²SCAN, in our DFT code (1 atoms): 9 s on 8 vCPUs (AMD EPYC).", "the guest's own crystal, relaxed in r²SCAN+rVV10, in our DFT code (1 atoms): 8 s on 8 vCPUs (AMD EPYC).", "the guest's own crystal, relaxed in PBEsol, in our DFT code (1 atoms): 6 s on 8 vCPUs (AMD EPYC)."]}